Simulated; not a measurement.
{"formula": "Co3GaAl3", "space_group": "R-3m", "property": "dilute substitutional solute", "of": {"solute": "Si"}, "method": {"name": "r²SCAN supercell, relaxed in a fixed cell and corrected for its strain", "program": "dft", "known_error": "In pure non-magnetic metals, plain r²SCAN missed 22 measured heats of solution by 0.13 eV on average and up to 0.5, 32 changes of volume by 0.6 Å³ and up to 3.8, with transition metals' the worst, and 18 bindings with a vacancy by 0.07 eV and up to 0.2, and all three heats at saturation were 0.3 to 0.7 eV too high; no compound was checked; no magnet was checked in this functional."}, "notes": ["One atom of Si took the place of one of Ga or Al or Co in an antiferromagnetic supercell of 56 atoms that repeats every 9.8 Å, and the atoms were relaxed in the fixed cell. Each of five unlike sites was calculated.", "The remaining notes are on the crystal's structure and ground state.", "r²SCAN puts the magnetic metals Cr, Fe and Co too low in energy beside many of their compounds, so one that has been made can seem unstable, most of all where that element is among its competing phases.", "r²SCAN can give a metal moments that are too large, or that the real one lacks, and can choose the wrong order."], "caution": "Some of these results are doubtful; see the notes after them.", "values": {"replaces": "Ga", "heat_of_solution_from_its_element_eV": -0.43, "chemical_potential_of_the_replaced_atom_for_that_heat_from_its_element_eV": 0.0, "heat_of_solution_at_saturation_eV": -0.16, "change_of_volume_Å3_per_solute_atom": -2.8}, "structure": {"cell": {"a": 7.969, "c": 4.896}, "sites": [["Co", "9d", 0.5, 0, 0.5], ["Ga", "3a", 0, 0, 0], ["Al", "9e", 0.5, 0, 0]], "relaxed_in": "r²SCAN", "starting_structure": "a calculated one from the Alexandria database"}, "ground_state": {"method": "r²SCAN", "program": "dft", "energy_above_hull_meV_per_atom": 111, "magnetic_order": "antiferromagnetic", "kind_of_order_is_decided_in_this_method": false}, "notes_on_the_results": {"notes": ["Its heat of solution on Ga is −0.43 eV, counted from Si (space group Fd-3m), so dissolving it gives off heat. By these energies the host lies above a mixture of other phases, and so can't grow in equilibrium. The conditions that those would set stand in for its growth, and of them the one that favours the solute most is taken, with a chemical potential, counted from the element at 0 K, of 0.00 eV for Ga, in equilibrium with elemental Ga. The heat would be −0.28 eV on Al, −0.26 eV on Al, 1.22 eV on Co and 1.27 eV on Co, in the growth that favours each. So those differences needn't be site preferences. The Si prefers the site of Ga to that of Al by 0.24 eV where the host is grown poorest in Ga or Co, and the site of Ga to that of Al by 0.15 eV where it is poorest in Al. At saturation the heat on Ga is −0.16 eV, with chemical potentials, counted from the elements at 0 K, of −0.27 eV for Si and 0.00 eV for Ga, in equilibrium with elemental Ga, solid CoAl from the Materials Project, solid Co₂Al₃Si (structure by analogy) and solid Co₆Al₅Si from Alexandria. That heat depends on how stable solid Co₂Al₃Si and solid Co₆Al₅Si really are, for which only a predicted structure was used. With little or no cost even then, it may dissolve far beyond the dilute limit, or form a compound that isn't listed. The host lies 111 meV per atom above its competing phases of other formulas, and is taken as level with them for the chemical potentials, which is a convention: setting them by the host and some of those phases could move a heat by many times that much.", "With the Si on Ga, relaxing moves the nearest atoms: 6 Co by 0.06 Å inwards; 6 Al by under 0.01 Å. The Si stays on the site, and as nearest neighbours has 6 Co at 2.38 Å and 6 Al at 2.78 to 2.84 Å. By the cell's stress and the host's bulk modulus, each atom of Si would shrink the crystal by 2.8 Å³, or 22% of a mean atom's volume. The Si has next to no moment.", "On Al the Si would change the volume by −2.4 Å³, and has 6 Co at 2.37 Å, 4 Al at 2.79 to 2.85 Å and 2 Ga at 2.88 Å. On Al it would change the volume by −2.3 Å³, and has 6 Co at 2.37 Å, 2 Ga at 2.82 Å and 4 Al at 2.85 Å. On Co it would change the volume by +5.9 Å³, and has 6 Al at 2.51 Å, 2 Ga at 2.52 Å and 4 Co at 2.85 Å.", "With the Si on Co, a check fails. It changes the moments of atoms over 5.6 Å away by up to 0.5 μB, so the supercell has left the crystal's magnetic state. That bears only on a much dearer site's figure.", "No site between the atoms was calculated. Each cell was relaxed again after the Si had been pushed 0.3 Å off its place, so that no symmetry could hold it. That gained no more than 0.02 eV. A lower form may still have been missed. Zero-point motion and the entropy of vibrations are left out.", "The remaining notes are on the crystal's structure and ground state.", "The magnetic order is undecided, since the lowest states are too close to rank with confidence.", "In its magnetic order, a distortion strains the crystal by up to 1.2%, which is averaged out in the structure that is given."]}, "run_times": {"this_property": ["Choice of a supercell: 2 s on 16 vCPUs (AMD EPYC).", "r²SCAN single point, 8 runs (spin-polarised): from 41 s (14 atoms, 768 k-points) to 33 min (56 atoms, 192 k-points) on 16 vCPUs (Intel Xeon), summing to 74 min.", "r²SCAN relaxation in a fixed cell, 15 runs (56 atoms, 3×3×3 k-mesh, spin-polarised): from 70 s to 9.7 min (both of those: 5 steps) on 16 vCPUs (Intel Xeon), summing to 65 min.", "Together these used 37 vCPU-hours.", "Its runs, timed or not, include those on the perfect crystal, but not any shared ones behind its elements' energies and its competing phases."]}}